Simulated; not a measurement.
{"formula": "La2GaGe", "space_group": "Amm2", "property": "relaxed structure and formation energy", "method": {"name": "r²SCAN", "program": "dft", "known_error": "On alloys and other crystals with few anions or none in our tests, it missed measured formation enthalpies by 0.05 eV per atom and volumes by 1.5% on average. Its competing phases and elements may have used any of our builds. Put on one zero, their energies agreed within 0.13 meV per atom in nine of ten, but about one magnetic run in fifty ended in another state."}, "notes": ["A learned potential took the relaxation's first steps, and DFT finished it. No distortion of lower symmetry was looked for, except any that an order of spins or orbitals brings, so the crystal may be unstable against one.", "The hull is built from a list of measured and predicted phases of these elements, in the same method. Most of those were relaxed by a learned potential and then loosely by DFT, which in a few left the potential's cell as it was.", "The states at the Fermi level are averaged over about 0.1 eV.", "A label such as La1 counts that element's sites, in the structure's order.", "The formation energy is relative to double hcp La, α-Ga and diamond Ge.", "Our list of phases has no other structure of this formula, so none was compared.", "r²SCAN can give a metal moments that are too large, or that the real one lacks, and can choose the wrong order."], "caution": "Some of these results are doubtful; see the notes after them.", "values": {"formation_energy_eV_per_atom": -0.863, "energy_above_hull_meV_per_atom": 25, "cohesive_energy_eV_per_atom": 4.51, "band_gap_eV": 0.0, "states_at_fermi_level_per_eV_per_atom": 0.46, "unenhanced_sommerfeld_coefficient_mJ_per_K2_per_mol_of_atoms": 1.07, "density_g_per_cm3": 6.32, "volume_Å3_per_atom": 27.59, "magnetic_order": "ferromagnetic", "kind_of_order_is_decided_in_this_method": false, "net_moment_μB_per_formula_unit": 1.03, "dimensions_of_bonding": 3, "is_polar": true, "nearest_neighbours_Å": {"Ga–Ge": 2.64, "La–Ga": 3.21, "La–Ge": 3.21}, "neighbours": {"La1": "4 Ge at 3.21 Å, 3 Ga (1 at 3.32 and 2 at 3.33 Å) and 6 La (2 at 3.86 and 4 at 3.99 Å)", "La2": "4 Ga at 3.21 Å, 3 Ge (1 at 3.31 and 2 at 3.34 Å) and 6 La (2 at 3.86 and 4 at 3.99 Å)", "Ga": "2 Ge at 2.64 Å (105° apart) and 7 La (4 at 3.21, 1 at 3.32 and 2 at 3.33 Å)", "Ge": "2 Ga at 2.64 Å (105° apart) and 7 La (4 at 3.21, 1 at 3.31 and 2 at 3.34 Å)"}, "lowest_mixture_of_other_formulas": [{"formula": "La4Ge3", "space_group": "I-43d", "share_of_atoms": 0.583, "formation_energy_eV_per_atom": -0.974, "structure_is_by_analogy": true}, {"formula": "La2Ga3", "space_group": "Cmcm", "share_of_atoms": 0.417, "formation_energy_eV_per_atom": -0.768, "structure_is_from": "Alexandria"}], "energy_above_that_mixture_meV_per_atom": 25}, "structure": {"cell": {"a": 4.193, "b": 4.58, "c": 11.493}, "sites": [["La", "2a", 0, 0, 0], ["La", "2b", 0.5, 0, 0.2822], ["Ga", "2a", 0, 0, 0.7107], ["Ge", "2b", 0.5, 0, 0.5706]], "relaxed_in": "r²SCAN", "before_relaxation": {"source": "a calculated one from the Open Quantum Materials Database", "space_group": "Amm2", "cell": {"a": 4.174, "b": 4.554, "c": 11.527}, "sites": [["La", "2a", 0, 0, 0], ["La", "2b", 0.5, 0, 0.2828], ["Ga", "2a", 0, 0, 0.7129], ["Ge", "2b", 0.5, 0, 0.569]]}}, "notes_on_the_results": {"notes": ["The relaxed crystal is itself among the listed phases, one built by analogy with a form of La₂AlGe.", "The magnetic order is undecided, since a rougher run with opposed spins, which are slight within the atomic spheres, ended near or below parallel spins and wasn't followed up."]}, "run_times": {"relaxation_and_ground_state": ["The learned potential PET-MAD, first guess at the structure, which DFT may not use (4 atoms): 11 s on 4 vCPUs (AMD EPYC).", "r²SCAN single point, 10 runs: from 10 s (4 atoms, 90 k-points, spin-polarised) to 41 s (8 atoms, 200 k-points, spin-polarised, light settings) on 4 vCPUs (AMD EPYC), summing to 3.6 min.", "r²SCAN single point, 8 runs (spin-polarised): from 13 s (8 atoms, 240 k-points, light settings) to 32 s (8 atoms, 880 k-points) on 16 vCPUs (AMD EPYC), summing to 3.0 min.", "r²SCAN relaxation, 4 runs (spin-polarised): from 19 s (4 atoms, 320 k-points, 6 steps) to 42 s (4 atoms, 1,760 k-points, 5 steps) on 16 vCPUs (AMD EPYC), summing to 1.7 min.", "r²SCAN single point with band energies (4 atoms, 1,760 k-points, bands at 304 k-points, spin-polarised): 26 s on 16 vCPUs (AMD EPYC).", "Together these used 98 vCPU-minutes."]}}